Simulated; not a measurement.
{"formula": "Zr2Ni", "space_group": "I4/mcm", "property": "the elastic constants, and the bulk, shear and Young's moduli", "method": {"name": "small strains, starting from the crystal as relaxed in r²SCAN+D3", "program": "our DFT code", "run_in": "r²SCAN+D3", "as_run": ["Our DFT code strained the relaxed crystal, in r²SCAN+D3."], "in_general": "The cell is strained slightly along each independent direction, its atoms are relaxed, and the elastic constants are read from the stresses, in the ground state's own method and magnetic order. The moduli are Hill's means for a dense polycrystal at 0 K. They say how a perfect crystal gives at first, and nothing of when it yields or breaks. Our DFT code, VASP or ABINIT gives the forces and stresses, and our own scripts fit the constants to them. Outside our DFT code they also relax the atoms, and they correct VASP's stress for its cutoff."}, "notes": ["Our DFT code strained the relaxed crystal, in r²SCAN+D3."], "caution": "Some of these results are doubtful; see the notes after them.", "values": {"bulk_modulus_in_GPa": 127, "shear_modulus_in_GPa": 19, "Young's_modulus_in_GPa": 53}, "structure": {"cell": {"a": 6.443, "c": 5.199}, "sites": [["Zr", "8h", 0.1639, 0.6639, 0], ["Ni", "4a", 0, 0, 0.25]], "relaxed_in": "r²SCAN+D3", "starting_structure": "a measured one from the Crystallography Open Database"}, "notes_on_the_results": {"notes": ["Elastic constants in GPa (atoms relaxed under strains of about 2%, x along a and y in the plane of a and b): C₁₁ = 172, C₁₂ = 138, C₁₃ = 90.9, C₃₃ = 167, C₄₄ = 26.0, C₆₆ = 4.4.", "A polycrystal, by Hill's mean: bulk modulus 127 GPa, shear modulus 18.5 GPa, Young's modulus 53.0 GPa, Poisson's ratio 0.43. The crystal is so anisotropic that the mean is only a rough guide, since Reuss's and Voigt's bounds put the shear modulus between 13.0 and 24.1 GPa."]}, "run_times": {"this_calculation": ["Our DFT code, r²SCAN+D3 relaxation in a fixed cell for the elastic constants, 4 runs (6 atoms, 13×13×13 k-mesh): from 65 s (4 steps) to 2.8 min (5 steps) on 16 vCPUs (AMD EPYC), summing to 7.9 min."]}}